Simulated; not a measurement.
{"series": "Core levels after adsorption of the compounds MI4 on hydroxylated monoclinic HfO₂(-111), with 2.3 terminal OH and 2.3 bridging OH per nm²", "what_changes": "the central atom M", "about": "These values are gathered from the members' own records, and the series may have further members that aren't given here. A pair of members is compared in the methods that have both. The methods disagree on it if two put it in opposite orders, each by more than any stated margin, and it's otherwise too close to tell if one is within that margin. Signs are counted likewise. A percentage is null where the mean size is within the margin. Agreement between methods doesn't show that they're right.", "quantities": [{"quantity": "shift of the named atom's line from the free molecule's, in eV", "methods_and_checks": ["Plane-wave PAW DFT in VASP 6.6.1, as the difference of total energies with and without a core hole, corrected on a surface for the hole's periodic images. Each functional takes the same structure, which r²SCAN+rVV10 in our DFT code relaxed, mostly from a learned potential's proposal. Each element's binding energies are tied to one measured line, so the functionals' agreement on their size shows little, and it's their changes between members that test them. The runs have a frozen core, and on our test molecules r²SCAN's 2p shifts of Al, Si, P and S were on average 6 to 7% larger than all-electron PySCF's, by up to 0.6 eV, and some metals' were off by as large a share or more. A small shift whose initial- and final-state parts nearly cancel can be off by a larger one. A member with unlike atoms of an element gives the sort that its note names. Unless the quantity names an element, that atom can be of another element from one member to the next, as the one that binds comes first. Outside metals each face has its own zero, its vacuum level, so a change of binding energy between faces includes that of their potentials, and spectra wouldn't show it as it stands. Members can differ in their site and coverage, and their own records have the known errors."], "members": [{"member": "SiI4", "note": "2p3/2 of Si in SiI4, bonded to 4 I, and to O of the surface; counted from free SiI4's Si bonded to 4 I; its sort is unchecked against measurements", "r²SCAN": -1.13, "HSE06": -1.07, "PBEsol": -1.19}, {"member": "TiI4", "note": "Its energy was slow to settle, probably as electrons drifted into a level that the hole pulls down, so every functional's value may include some or all of that transfer.", "HSE06": -0.83, "PBEsol": -0.98}, {"member": "HfI4", "note": "4f7/2 of Hf in HfI4, bonded to 4 I, and to O of the surface; counted from free HfI4's Hf bonded to 4 I; its sort is unchecked against measurements", "r²SCAN": -1.18, "HSE06": -1.17, "PBEsol": -1.21}]}, {"quantity": "I 3d5/2 binding energy from the clean face's vacuum level, in eV", "methods_and_checks": ["Plane-wave PAW DFT in VASP 6.6.1, as the difference of total energies with and without a core hole, corrected on a surface for the hole's periodic images. Each functional takes the same structure, which r²SCAN+rVV10 in our DFT code relaxed, mostly from a learned potential's proposal. Each element's binding energies are tied to one measured line, so the functionals' agreement on their size shows little, and it's their changes between members that test them. The runs have a frozen core, and on our test molecules r²SCAN's 2p shifts of Al, Si, P and S were on average 6 to 7% larger than all-electron PySCF's, by up to 0.6 eV, and some metals' were off by as large a share or more. A small shift whose initial- and final-state parts nearly cancel can be off by a larger one. A member with unlike atoms of an element gives the sort that its note names. Unless the quantity names an element, that atom can be of another element from one member to the next, as the one that binds comes first. Outside metals each face has its own zero, its vacuum level, so a change of binding energy between faces includes that of their potentials, and spectra wouldn't show it as it stands. Members can differ in their site and coverage, and their own records have the known errors."], "members": [{"member": "SiI4", "note": "3d5/2 of I in SiI4, bonded to Si, and to Hf of the surface; its sort is unchecked against measurements", "r²SCAN": 624.69, "HSE06": 624.71, "PBEsol": 624.7}, {"member": "TiI4", "note": "", "r²SCAN": 624.55, "HSE06": 624.62, "PBEsol": 624.58}, {"member": "HfI4", "note": "3d5/2 of I in HfI4, bonded to Hf, and to Hf of the surface; its sort is unchecked against measurements", "r²SCAN": 624.72, "HSE06": 624.78, "PBEsol": 624.75}], "agreement": {"margin": 0.1, "all methods": {"on_each_member's_sign": {"agree": 3, "disagree": 0}, "on_each_pair's_order": {"agree": 1, "disagree": 0, "too_close_to_tell": 2}}, "HSE06 against r²SCAN": {"on_each_member's_sign": {"agree": 3, "disagree": 0}, "on_each_pair's_order": {"agree": 1, "disagree": 0, "too_close_to_tell": 2}, "mean_difference": 0.05, "mean_absolute_difference_as_percent_of_the_mean_size": 0.0, "mean_absolute_difference_in_changes_between_members_as_percent_of_their_mean_size": 29.4}, "PBEsol against r²SCAN": {"on_each_member's_sign": {"agree": 3, "disagree": 0}, "on_each_pair's_order": {"agree": 2, "disagree": 0, "too_close_to_tell": 1}, "mean_difference": 0.0233, "mean_absolute_difference_as_percent_of_the_mean_size": 0.0, "mean_absolute_difference_in_changes_between_members_as_percent_of_their_mean_size": 11.8}}}, {"quantity": "shift from the substrate's own line, of a surface atom that the species has changed, in eV", "methods_and_checks": ["Plane-wave PAW DFT in VASP 6.6.1, as the difference of total energies with and without a core hole, corrected on a surface for the hole's periodic images. Each functional takes the same structure, which r²SCAN+rVV10 in our DFT code relaxed, mostly from a learned potential's proposal. Each element's binding energies are tied to one measured line, so the functionals' agreement on their size shows little, and it's their changes between members that test them. The runs have a frozen core, and on our test molecules r²SCAN's 2p shifts of Al, Si, P and S were on average 6 to 7% larger than all-electron PySCF's, by up to 0.6 eV, and some metals' were off by as large a share or more. A small shift whose initial- and final-state parts nearly cancel can be off by a larger one. A member with unlike atoms of an element gives the sort that its note names. Unless the quantity names an element, that atom can be of another element from one member to the next, as the one that binds comes first. Outside metals each face has its own zero, its vacuum level, so a change of binding energy between faces includes that of their potentials, and spectra wouldn't show it as it stands. Members can differ in their site and coverage, and their own records have the known errors."], "members": [{"member": "SiI4", "note": "4f7/2 of surface Hf bonded to 6 O, and to I of the species; its sort is unchecked against measurements", "r²SCAN": 0.01, "HSE06": 0.03, "PBEsol": 0.0}, {"member": "TiI4", "note": "4f7/2 of surface Hf bonded to 6 O, and to I of the species; its sort is unchecked against measurements", "r²SCAN": 0.15, "HSE06": 0.18, "PBEsol": 0.12}, {"member": "HfI4", "note": "4f7/2 of surface Hf bonded to 6 O, and to I of the species; its sort is unchecked against measurements", "r²SCAN": 0.17, "HSE06": 0.2, "PBEsol": 0.15}], "agreement": {"margin": 0.1, "all methods": {"on_each_member's_sign": {"agree": 2, "disagree": 0, "too_close_to_tell": 1}, "on_each_pair's_order": {"agree": 2, "disagree": 0, "too_close_to_tell": 1}}, "HSE06 against r²SCAN": {"on_each_member's_sign": {"agree": 2, "disagree": 0, "too_close_to_tell": 1}, "on_each_pair's_order": {"agree": 2, "disagree": 0, "too_close_to_tell": 1}, "mean_difference": 0.0267, "mean_absolute_difference_as_percent_of_the_mean_size": 24.2, "mean_absolute_difference_in_changes_between_members_as_percent_of_their_mean_size": 6.2}, "PBEsol against r²SCAN": {"on_each_member's_sign": {"agree": 2, "disagree": 0, "too_close_to_tell": 1}, "on_each_pair's_order": {"agree": 2, "disagree": 0, "too_close_to_tell": 1}, "mean_difference": -0.02, "mean_absolute_difference_as_percent_of_the_mean_size": 18.2, "mean_absolute_difference_in_changes_between_members_as_percent_of_their_mean_size": 12.5}}}]}